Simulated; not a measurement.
{"formula": "Nd2CuO4", "space_group": "I4/mmm", "property": "the optical frequencies, with the atoms that move in each", "method": {"name": "lattice dynamics at Γ, starting from the crystal as relaxed in PBE+D3", "program": "our DFT code", "run_in": "PBE+D3", "as_run": ["Our DFT code calculated the vibrations at Γ by perturbation theory in PBE+D3, for the relaxed crystal."], "in_general": "The harmonic frequencies at the zone centre of the primitive cell are calculated in the ground state's own method and magnetic order, for a metal or an insulator. They leave out the longitudinal shift, anharmonicity and the rest of the zone, so they can't show that a crystal is stable. Against 15 or more crystals' measurements, r²SCAN's and HSE06's highest frequency was typically 2 or 3% off, more if soft. Our DFT code gives the force constants, or VASP the forces on displaced atoms, from which our own scripts take them. The scripts impose the crystal's symmetry and the acoustic sum rule, and find the modes.", "caveats": ["Our PAW files hold the 4f electrons of Nd in the core, as those of a trivalent ion, so its 4f moments and levels are left out unless a method treats that shell by name."]}, "notes": ["Our DFT code calculated the vibrations at Γ by perturbation theory in PBE+D3, for the relaxed crystal."], "structure": {"cell": {"a": 3.953, "c": 12.249}, "sites": [["Nd", "4e", 0, 0, 0.3507], ["Cu", "2a", 0, 0, 0], ["O", "4c", 0, 0.5, 0], ["O", "4d", 0, 0.5, 0.25]], "relaxed_in": "PBE+D3", "starting_structure": "a measured one from the Crystallography Open Database"}, "values": {"lowest_optical_vibration_at_Γ_in_cm⁻¹": 116, "highest_vibration_at_Γ_without_the_longitudinal_shift_in_cm⁻¹": 505}, "notes_on_the_results": {"notes": ["Optical vibrations at Γ in cm⁻¹, each with the element that has the largest share of its kinetic energy: 116 (×2, 52% Cu), 120 (×2, 99% Nd), 121 (81% Cu), 225 (100% Nd), 248 (87% O), 252 (100% O), 263 (×2, 81% O), 346 (100% O), 359 (×2, 90% O), 483 (×2, 88% O), 497 (97% O), 505 (×2, 99% O).", "Each element's frequency in cm⁻¹, if one of its atoms moved in every primitive cell, all in step, with the other atoms held, as a root mean square over sites and directions: Nd 146, Cu 195 and O 381. That leaves out the forces between an atom and its own copies, the nearest 4.0 Å away, so an atom that moved alone could be far faster. The root mean square of all the frequencies at Γ, with the three acoustic ones as zero, is 308 cm⁻¹."]}, "run_times": {"this_calculation": ["Our DFT code, PBE+D3 DFPT Γ-point phonons with their ground state (7 atoms, 972 k-points): 68 s on 16 vCPUs (Intel Xeon)."]}}